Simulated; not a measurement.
{"formula": "Zr2Ni12P7", "space_group": "P-6", "property": "barrier to an atom's migration", "of": {"atom": "Ni", "mechanism": "interstitial", "path": "the easiest that leads in all three directions"}, "method": {"name": "r²SCAN in a supercell, on paths from nudged elastic bands in the learned potential PET-OMat", "program": "The DFT code, with UPET 0.3.1 and ASE 3.30 for the paths", "known_error": ""}, "notes": ["The barrier is the least energy, above the lowest form of one isolated interstitial, at which the hops that were found join into one network in three directions. The energy to make the interstitial, its binding to other defects, and zero-point motion are left out.", "The potential's own figures and the hops' lengths come from structures that the learned potential PET-OMat relaxed and DFT didn't. The potential was trained on PBE.", "Within one search, any second potential only recalculates the energies, with no atom moved, and its figures aren't given here.", "An element's sites are numbered in the order in which the structure lists them.", "The search follows a limited number of forms and hops, and can miss a lower path.", "Fixed settings of the search for hops, unless a run says otherwise: BFGS relaxes the defect's forms to 0.015 eV/Å or for 150 steps, whichever comes first. Each hop is first relaxed halfway along, in up to 5 of the roomiest ways past the atoms in between. Only hops that may bear on a barrier, and a few more, get a band, by one of those ways. Another way gets one only if its middle lies below that band's top, so a lower way can be missed. A band starts with 5 to 9 images between its ends, and has springs of 1 eV/Å² and the improved tangent. FIRE moves it to 0.3 eV/Å or for 25 steps, and then, with its top image climbing and looser limits for the others, to 0.04 eV/Å or for 80 steps. A band that passes a resting place is split there. A top image that hasn't settled is then moved on its own, by BFGS. A hop is given up if its ends relax to other places, if over 0.12 eV/Å is left on its top image, or if an atom jumps over 2.2 Å between images. In a larger cell BFGS relaxes each form and saddle to 0.01 eV/Å or for 110 steps, with a saddle kept from moving along its unstable mode, or along its band if none is found. It counts as lost there if its fastest atom's distance to one of its 4 nearest neighbours changes by over 0.3 Å. Any band still running 120 minutes into the search is stopped, and so is any relaxation at 180 minutes.", "Fixed settings of the denser bands in PET-OMat: up to 12 hops that still have no saddle, and may decide the easiest path or the barrier that was asked for, get such bands from two starts, and keep the lower. Those have 7 to 35 images between their ends, whatever number the run has set, and springs of 5 eV/Å². FIRE moves them whole for up to 250 steps, and only then do their top images climb, by BFGS. They are given up 220 minutes into the search, and in this potential the search's other two limits on time are 180 minutes longer than usual.", "Fixed settings of DFT's correction of a hop: it takes up to 10 quasi-Newton steps, which start from the potential's force constants and move no atom over 0.2 Å. They end once the next is predicted to change the energy by under 0.02 eV, or 0.06 after the last that is allowed, and that change is added. A saddle whose first forces reach 0.15 eV/Å (rms) is also tested by a step off it, if any step is left."], "caution": "Some of these results are doubtful; see the notes after them.", "values": {"barrier_in_all_three_directions_eV": 3.05, "hops_calculated_in_DFT": [{"between": "form A and form B", "atoms_move_by_Å": [1.99, 1.05], "saddle_above_the_lowest_form_eV": 2.64}, {"between": "form B and form B", "atoms_move_in_step": false, "atoms_move_by_Å": [3.13, 2.52, 1.05, 1.05], "saddle_above_the_lowest_form_eV": 2.75}, {"between": "form A and form A", "length_Å": 3.57, "direction": "along c", "saddle_above_the_lowest_form_eV": 2.75}, {"between": "form A and form B", "atoms_move_by_Å": [2.52, 1.7, 1.05], "saddle_above_the_lowest_form_eV": 2.75}, {"between": "form B and form B", "atoms_move_in_step": false, "atoms_move_by_Å": [3.13, 2.52, 1.05, 1.05], "saddle_above_the_lowest_form_eV": 2.75}, {"between": "form B and form B", "atoms_move_in_step": false, "atoms_move_by_Å": [3.29, 1.05, 1.05], "saddle_above_the_lowest_form_eV": 2.75}, {"between": "form A and form B", "atoms_move_by_Å": [2.79, 2.07, 1.05], "saddle_above_the_lowest_form_eV": 3.01}, {"between": "form B and form C", "atoms_move_by_Å": [2.86, 2.34, 1.05], "saddle_above_the_lowest_form_eV": 3.05}, {"between": "form B and form C", "atoms_move_in_step": false, "atoms_move_by_Å": [3.67, 2.34, 1.05], "saddle_above_the_lowest_form_eV": 3.05}, {"between": "form B and form C", "atoms_move_in_step": false, "atoms_move_by_Å": [3.89, 2.35, 1.05], "saddle_above_the_lowest_form_eV": 3.15}, {"between": "form A and form C", "atoms_move_in_step": false, "atoms_move_by_Å": [3.69, 2.35], "saddle_above_the_lowest_form_eV": 3.16}, {"between": "form B and form C", "atoms_move_in_step": false, "atoms_move_by_Å": [4.01, 2.35, 1.05], "saddle_above_the_lowest_form_eV": 3.4}, {"between": "form B and form C", "atoms_move_by_Å": [3.64, 2.19, 1.05], "saddle_above_the_lowest_form_eV": 3.4}, {"between": "form A and form C", "atoms_move_by_Å": [4.39, 1.7], "saddle_above_the_lowest_form_eV": 3.4}], "neighbours_of_the_atom_that_moves_farthest": {"at_the_limiting_saddle": "2 P at 2.08 Å and 1 Zr at 2.51 Å", "nearest_other_atom_there": "Ni at 2.17 Å", "nearest_P_there_had_they_not_moved": "1.87 Å"}, "by_the_learned_potential_alone": {"barrier_in_all_three_directions_without_size_correction_eV": 2.99, "energies_along_the_limiting_hop_without_size_correction_eV": [2.63, 2.64, 2.68, 2.71, 2.7, 2.64, 2.42, 1.99, 1.47, 1.03, 0.73, 0.49, 0.29, 0.14, 0.03, 0.0, 0.04, 0.18, 0.38, 0.66, 1.02, 1.41, 1.79, 2.14, 2.5, 2.81, 2.99, 2.97, 2.86, 2.76, 2.72, 2.75, 2.81, 2.82, 2.76, 2.67, 2.64], "limiting_hop_bows_by_Å": 1.1}}, "structure": {"cell": {"a": 8.934, "c": 3.571}, "sites": [["Zr", "1a", 0, 0, 0], ["Zr", "1d", "1/3", "2/3", 0.5], ["Ni", "3j", 0.1001, 0.395, 0], ["Ni", "3j", 0.3903, 0.214, 0], ["Ni", "3k", 0.0539, 0.7685, 0.5], ["Ni", "3k", 0.5392, 0.1144, 0.5], ["P", "1e", "2/3", "1/3", 0], ["P", "3j", 0.0791, 0.6276, 0], ["P", "3k", 0.2568, 0.0422, 0.5]], "relaxed_in": "r²SCAN", "starting_structure": "a measured one from the Crystallography Open Database"}, "ground_state": {"method": "r²SCAN", "program": "dft", "energy_above_hull_meV_per_atom": 1, "magnetic_order": "none"}, "notes_on_the_results": {"notes": ["The supercell has 63 atoms and repeats every 8.9 Å, with the crystal's lattice held. The interstitial is neutral, since the crystal is a metal. PET-MAD was tried first, but didn't reach the saddle of a hop that might decide the barrier.", "As the potential relaxes it in this supercell, without DFT, the interstitial can rest in several forms. Form A is at (0.67, 0.33, 0.50), with 2 P at 2.21 Å and 3 Ni at 2.32 Å. Form B, which is 2.63 eV higher, is a pair of Ni atoms 2.10 Å apart, in place of one on a site of Ni4. Form C, which is 2.64 eV higher, is at (0.00, 0.00, 0.50), with 3 P at 2.18 Å, 2 Zr at 2.27 Å and 3 Ni at 2.42 Å. Form D, which is 3.09 eV higher, is at (0.33, 0.67, 0.00), with 3 P at 2.16 Å, 2 Zr at 2.25 Å and 3 Ni at 2.36 Å.", "The barrier isn't corrected for the strain between the defect and its periodic copies, which is often worth 0.1 eV. The potential's correction, from a cell of 189 atoms (13.9 Å), wasn't applied, since not every form and saddle could be followed into that cell.", "In the potential, and before any correction for the cell's size, the limiting hop has a resting place on the way, 2.99 eV below the saddle.", "On the potential's interstitial and saddle, r²SCAN found forces of 0.10 eV/Å (rms). Relaxing them in r²SCAN moved atoms by up to 0.19 Å. That took 1 step for the interstitial and 1 step for the saddle.", "Of 38 candidate hops, the potential has a finished band for 33. The search dropped 2 of the 38 beforehand, for lying over about 5 eV halfway or for sliding to another resting place. With no correction for the cell's size, it has the limiting hop's top at 2.99 eV. The lowest hops that this calculation left to the potential are one from form B to form B, in which 3 atoms move together, by 1.47, 1.05 and 1.05 Å, with its top at 2.97 eV; one from form A to form A, in which 2 atoms move together, by 2.79 and 2.79 Å, at 3.08 eV; one from form A to form B, in which 3 atoms move together, by 2.79, 2.12 and 1.05 Å, at 3.08 eV. Those with no finished band include one from form C to form C, of 3.57 Å along c, whose roughly relaxed middle lies at 3.43 eV.", "The easiest path, which crosses the crystal along c, takes 2.64 eV with a size correction, by a calculation that rests partly on structures which only the potential PET-MAD relaxed. As the potential PET-MAD relaxes it, the path of the 2.64 eV hop bows 2.2 Å, so there may be other ways between its ends, which weren't followed."]}, "run_times": {"this_property": ["The learned potential PET-MAD, relaxations and nudged elastic bands for an interstitial's hops, then single points of the smaller cell in PET-OMat (64 atoms, at least 32 paths, minima and saddles relaxed again with 190 atoms): 4.7 h on 16 vCPUs (Intel Xeon).", "The learned potential PET-OMat, relaxations and nudged elastic bands for an interstitial's hops, then single points of the smaller cell in PET-MAD (64 atoms, at least 33 paths, minima and saddles relaxed again with 190 atoms): 4.3 h on 16 vCPUs (AMD EPYC).", "The learned potential PET-OMat, finite-difference Hessian to precondition DFT's steps, 15 runs (64 atoms): 34 to 66 s each on 4 vCPUs (AMD EPYC), summing to 12 min.", "r²SCAN single point, 31 runs (64 atoms, 100 k-points): 41 s to 5.9 min each on 16 vCPUs, summing to 1.9 h.", "Together these used 175 vCPU-hours."]}}